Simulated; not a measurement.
{"formula": "Np4PuS5", "space_group": "I4/m", "property": "relaxed structure and formation energy", "method": {"name": "r²SCAN", "program": "dft", "known_error": "On compounds of Pa to Cm in our tests, with or without rVV10, it missed over 50 measured formation enthalpies by 0.07 to 0.08 eV per atom and 147 volumes by 2.2% on average."}, "notes": ["A learned potential took the relaxation's first steps, and DFT finished it. No distortion of lower symmetry was looked for, except any that an order of spins or orbitals brings, so the crystal may be unstable against one.", "The values with spin–orbit coupling rest on a further run, with no atom moved and the spins started along c. All the others leave it out. With Pa to Cm we haven't tested the coupling's effect on the formation energy against measurement, and it can differ much between functionals and between programs.", "The hull is built from a list of measured and predicted phases of these elements, in the same method. Most of those were relaxed by a learned potential and then loosely by DFT, which in a few left the potential's cell as it was.", "In our tests the cohesive energies of Th to Cm missed by up to 1 eV per atom.", "The density takes Pu's mass number as 244.", "The states at the Fermi level are averaged over about 0.1 eV.", "A label such as S1 counts that element's sites, in the structure's order.", "Our list of phases has no other structure of this formula, so none was compared.", "A partly filled 5f shell has several states in r²SCAN, and a calculation can end in one that is up to 0.1 eV per atom above the lowest, with another gap and another ranking of the magnetic orders. In our tests, r²SCAN's volumes for metals with moments on uranium, plutonium or americium ran from 6% too small to 15% too large.", "The moments on neptunium and plutonium are the spins alone, without the orbital moment, which opposes the spin and is usually as large or larger. The real moments on neptunium and plutonium, and their order, may be quite different, and in many such metals they vanish. With five 5f electrons plutonium's real moment is about 1 μB at most, and with six it is zero, so a larger spin here doesn't mean a larger real moment.", "Neptunium and plutonium have no stable isotopes, so this crystal is radioactive.", "DFT can miss strong correlation in the 5f bands of neptunium and plutonium, so the real states at the Fermi level may be quite different.", "r²SCAN can give a metal moments that are too large, or that the real one lacks, and can choose the wrong order."], "caution": "Some of these results are doubtful; see the notes after them.", "structure": {"cell": {"a": 8.936, "c": 5.653}, "sites": [["Np", "8h", 0.2009, 0.3998, 0], ["Pu", "2a", 0, 0, 0], ["S", "2b", 0, 0, 0.5], ["S", "8h", 0.0998, 0.6999, 0]], "relaxed_in": "r²SCAN", "before_relaxation": {"source": "a calculated one from the Alexandria database", "left_out_as_compressed": true, "compared_with": "the relaxed cell, which is over 3% larger"}}, "values": {"formation_energy_eV_per_atom": -2.089, "energy_above_hull_meV_per_atom": 1, "cohesive_energy_eV_per_atom": 5.63, "band_gap_eV": 0.0, "states_at_fermi_level_per_eV_per_atom": 0.7, "unenhanced_sommerfeld_coefficient_mJ_per_K2_per_mol_of_atoms": 1.66, "density_g_per_cm3": 9.95, "volume_Å3_per_atom": 22.57, "magnetic_order": "antiferromagnetic", "kind_of_order_is_decided_in_this_method": true, "net_moment_μB_per_formula_unit": 0.0, "formation_energy_with_spin_orbit_eV_per_atom": -2.007, "band_gap_with_spin_orbit_eV": 0.0, "states_at_fermi_level_with_spin_orbit_per_eV_per_atom": 0.76, "dimensions_of_bonding": 3, "is_polar": false, "nearest_neighbours_Å": {"Np–S": 2.82, "Pu–S": 2.83}, "neighbours": {"Np": "6 S (2 at 2.82 and 4 at 2.83 Å) [NpS₆ octahedron]", "Pu": "6 S at 2.83 Å [PuS₆ octahedron]", "S1": "4 Np at 2.82 Å and 2 Pu at 2.83 Å", "S2": "5 Np (1 at 2.82 and 4 at 2.83 Å) and 1 Pu at 2.83 Å"}, "shortest_distances_of_other_pairs_Å": {"Np–Np": 3.99, "Np–Pu": 3.99}, "lowest_mixture_of_other_formulas": [{"formula": "NpS", "space_group": "Fm-3m", "share_of_atoms": 0.8, "formation_energy_eV_per_atom": -2.067, "structure_is_from": "the Materials Project"}, {"formula": "PuS", "space_group": "R-3m", "share_of_atoms": 0.2, "formation_energy_eV_per_atom": -2.183, "structure_is_from": "the Materials Project"}], "energy_above_that_mixture_meV_per_atom": 1}, "notes_on_the_results": {"notes": ["Through its 6 S, Np shares edges with 9 Np and 3 Pu, and corners with 5 Np (Np–S–Np 180°) and 1 Pu. Through its 6 S, Pu shares edges with 12 Np, and corners with 4 Np and 2 Pu (Pu–S–Pu 180°).", "The formation energy is relative to α-Np, distorted δ-Pu (not its usual form, antiferromagnetic in r²SCAN, unlike the real metal) and orthorhombic S₈.", "In its magnetic order, a distortion strains the crystal by up to 1.2% and shifts atoms by up to 0.03 Å, which is averaged out in the structure that is given."]}, "run_times": {"relaxation_and_ground_state": ["The learned potential PET-OMat, first guess at the structure, which DFT may not use (10 atoms): 9 s on 4 vCPUs (AMD EPYC).", "r²SCAN single point (10 atoms, 45 k-points, spin-polarised): 56 s on 4 vCPUs (Intel Xeon).", "r²SCAN single point, 17 runs (spin-polarised): from 20 s (10 atoms, 256 k-points, light settings) to 12 min (20 atoms, 128 k-points, light settings) on 16 vCPUs, summing to 43 min.", "r²SCAN single point, 3 runs (20 atoms, spin-polarised): from 6.6 min (128 k-points, light settings) to 42 min (216 k-points) on 32 vCPUs, summing to 60 min.", "r²SCAN relaxation (10 atoms, 180 k-points, spin-polarised, 8 steps): 68 s on 16 vCPUs (AMD EPYC).", "r²SCAN relaxation, 3 runs (20 atoms, spin-polarised): from 30 min (120 k-points, 6 steps) to 88 min (216 k-points, 5 steps) on 32 vCPUs, summing to 2.6 h.", "r²SCAN relaxation, with its SCF unconverged, 3 runs (20 atoms, spin-polarised): from 4.7 min (120 k-points) to 21 min (216 k-points) on 16 vCPUs (Intel Xeon), summing to 36 min.", "r²SCAN single point, with its SCF unconverged, 2 runs (20 atoms, 216 k-points, spin-polarised): 8.8 to 17 min each on 16 vCPUs (Intel Xeon).", "r²SCAN single point with band energies, with its SCF unconverged, 2 runs (20 atoms, 216 k-points, bands at 319 k-points, spin-polarised): 8.8 to 22 min each on 16 vCPUs (Intel Xeon).", "r²SCAN single point with band energies (20 atoms, 216 k-points, bands at 319 k-points, spin-polarised): 20 min on 32 vCPUs (AMD EPYC).", "r²SCAN single point with density of states (20 atoms, 60 k-points, 480-point k-mesh for the density of states, spin-polarised): 16 min on 16 vCPUs (Intel Xeon).", "r²SCAN+SOC single point with density of states, with its SCF unconverged (20 atoms, 60 k-points, 480-point k-mesh for the density of states): 39 min on 16 vCPUs (Intel Xeon).", "r²SCAN+SOC single point with density of states (20 atoms, 60 k-points, 480-point k-mesh for the density of states): 55 min on 32 vCPUs (AMD EPYC).", "Together these used 206 vCPU-hours."]}}